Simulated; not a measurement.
{"formula": "Y2MgAu3Al4", "space_group": "P-4m2", "property": "optical response and colour of a metal", "method": {"name": "r²SCAN", "program": "dft", "known_error": "In our tests on 21 metals, its reflectance near 633 nm missed the measured one by 4 percentage points in the median, but by 19 to 28 in copper, TiN and AuAl₂, and in an earlier test by 38 in VN."}, "notes": ["The spectrum is that of independent particles, without local fields or spin–orbit coupling. The free electrons' damping isn't calculated, but taken as 0.1 eV. The transitions between bands are smeared by 0.1 eV, and their lifetimes, which would smooth peaks and dips, are left out.", "A reflectance is a flat surface's at normal incidence, and the colour is that of its mirror reflection in daylight. They and ε are means over polarisations. The film is free-standing and has that mean ε, and the sunlight is AM1.5G. The sphere is far smaller than the wavelength, and a value for a range is a mean over photon energy.", "r²SCAN puts the filled d bands of Au too high, so any transitions from them begin too low, in a true metal by some tenths of an eV.", "The lowest plasmon is taken as the first energy at which ε₁ rises through zero with an ε₂ under 2, or under 5 if that zero is sharp. The strongest peak of energy loss can lie far higher. Over 8 eV ε₁ often grazes zero, so the plasmon can be many eV wide, and another zero could have counted. Its energy hasn't been tested against measurement."], "structure": {"cell": {"a": 4.213, "c": 11.155}, "sites": [["Y", "2g", 0, 0.5, 0.2562], ["Mg", "1a", 0, 0, 0], ["Au", "1b", 0.5, 0.5, 0], ["Au", "2g", 0, 0.5, 0.632], ["Al", "1c", 0.5, 0.5, 0.5], ["Al", "1d", 0, 0, 0.5], ["Al", "2g", 0, 0.5, 0.8525]], "relaxed_in": "r²SCAN", "starting_structure": "a calculated one from the Alexandria database"}, "values": {"unscreened_plasma_energy_of_free_electrons_eV": 5.13, "least_unscreened_plasma_energy_over_polarisations_eV": 4.28, "polarisation_of_plasmon_and_onset": "across c", "lowest_plasmon_eV": 13.95, "interband_onset_eV": null, "reflectance_percent": {"450 nm": 46, "550 nm": 45, "633 nm": 45, "650 nm": 46}, "permittivity_at_633_nm": {"ε1": -0.07, "ε2": 12}, "interband_ε2": {"0.5 eV": 60, "0.75 eV": 39, "1 eV": 22, "1.25 eV": 14, "1.5 eV": 11, "2 eV": 12, "3 eV": 11, "5 eV": 6.3}, "plasmonic_quality_−ε1/ε2_at_633_nm": 0.01, "colour_CIELAB": {"L*": 73, "a*": 0, "b*": -1, "C*": 1}, "sunlight_absorbed_by_an_opaque_piece_percent": 40, "daylight_through_a_10_nm_film_percent": 33, "width_of_hyperbolic_range_eV": 0.0, "absorption_of_a_small_sphere_in_water_um2_per_um3": {"400 to 700 nm": 20, "700 to 1350 nm": 7.9}, "mean_interband_ε2_from_800_to_2500_nm": 26}, "ground_state": {"method": "r²SCAN", "program": "dft", "energy_above_hull_meV_per_atom": 46, "magnetic_order": "none"}, "notes_on_the_results": {"notes": ["The free electrons' plasma energy is 5.13 eV (5.5 across c and 4.3 along c). The plasmon is given for light polarised across c, where the crystal conducts best. That polarisation's ε₁ first rises through zero at 1.99 eV, but with an ε₂ of 11 that is too damped to count as a plasmon. The lowest zero that is sharp, or has little loss, is the plasmon at 13.95 eV.", "Up to 8 eV, the mean ε₂ of the transitions between bands has a local peak of 14 at 2.5 eV. For light polarised across c, the ε₂ of the transitions between bands is already over 1 at 0.3 eV, the lowest energy that is looked at, so no onset is given. A clear window, in which it stays under 1 just above the plasmon, is looked for only where the plasmon lies under 5 eV.", "At 633 nm, by axis, ε is −0.26 + 11i across c and 0.31 + 14i along c. Depending on the polarisation, it reflects 44% across c and 47% along c, a contrast of 3 points.", "The absorption of a small sphere of it in water has no strong, clear peak between 0.5 and 5 eV, but rises to 85 μm² per μm³ by 5 eV. The sphere's plasmon needs ε₁ near −3.5 and a small ε₂.", "From 2.76 eV to 3.31 eV, ε₁ is negative for one polarisation and positive for another, and that is the widest of several such stretches. But to count as hyperbolic it has to be larger in size than ε₂ in both, and no such range is 0.05 eV wide. Within that stretch it comes nearest at 3.13 eV, where ε is 1.3 + 11i across c and −1.4 + 11i along c."]}, "run_times": {"this_property": ["r²SCAN single point with independent-particle optics (10 atoms, 300 k-points, 75-point k-mesh for the optics, 121 bands, k·p interpolation between the k-points): 32 s on 4 vCPUs (AMD EPYC)."]}}